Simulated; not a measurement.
{"formula": "Sr2ZnTaO6", "space_group": "P2_1/c", "property": "band gap", "method": {"name": "HSE06, without phonons or spin–orbit coupling", "program": "dft", "known_error": "In our tests HSE06 and r²SCAN disagreed on which magnets are half-metals, as on Co₂MnSi and Co₂FeSi, and we have no test of one spin's gap against measurement."}, "notes": ["HSE06 exaggerates a metal's splitting of the spins, and can make a half-metal of one that really has no such gap, or no moments.", "The calculation keeps the crystal's symmetry, so it could miss a gap that needs orbitals or charges to order, or atoms to pair.", "The remaining notes are on the crystal's structure and ground state.", "r²SCAN can give a metal moments that are too large, or that the real one lacks, and can choose the wrong order."], "caution": "The crystal's structure or ground state is in some doubt; see the notes after the results.", "structure": {"cell": {"a": 5.648, "b": 5.616, "c": 9.748, "beta": 125.39}, "sites": [["Sr", "4e", 0.2468, 0.0138, 0.7493], ["Zn", "2a", 0, 0, 0], ["Ta", "2d", 0.5, 0, 0.5], ["O", "4e", 0.209, 0.2261, 0.4741], ["O", "4e", 0.2486, 0.7339, 0.4738], ["O", "4e", 0.3044, 0.005, 0.2542]], "relaxed_in": "r²SCAN", "starting_structure": "a calculated one from the Alexandria database"}, "values": {"band_gap_eV": 0.0, "gap_of_one_spin_eV": 6.26, "sizes_of_the_largest_moments_within_atomic_spheres_μB": {"O": 0.16, "Zn": 0.12}}, "ground_state": {"method": "r²SCAN", "program": "dft", "energy_above_hull_meV_per_atom": 69, "band_gap_eV": 0.0, "band_gap_with_spin_orbit_eV": 0.0, "magnetic_order": "ferromagnetic"}, "notes_on_the_results": {"notes": ["It is a half-metal in HSE06: the majority spin has a gap of 6.26 eV, with the Fermi level about 0.5 eV above the gap's lower edge.", "In r²SCAN it is a half-metal too.", "The remaining notes are on the crystal's structure and ground state.", "The crystal's carriers and moments are those of holes in its anions' p bands. A functional without exact exchange spreads such holes too far, and so can a hybrid on the same symmetric structure. A real crystal would probably trap them, on single anions or in bonds between two, and not be a magnetic metal."]}, "run_times": {"this_property": ["HSE06 single point with band energies (20 atoms, 75 k-points, bands at 15 k-points, spin-polarised): 1.8 min on 16 vCPUs (AMD EPYC).", "PBEsol+U single point (20 atoms, 12 k-points, spin-polarised): 9 s on 4 vCPUs (AMD EPYC).", "HSE06 single point (20 atoms, 75 k-points, spin-polarised): 2.1 min on 16 vCPUs (AMD EPYC).", "Together these used 64 vCPU-minutes."]}}